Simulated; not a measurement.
{"formula": "Ge3Sb2O9", "space_group": "P6_3/m", "property": "core-level binding energy in X-ray photoemission", "of": {"line": "O 1s"}, "method": {"name": "HSE06 without the valence electrons' spin–orbit coupling, with a core electron taken out of one atom in a supercell of 84 atoms, and the valence electrons relaxed (ΔSCF)", "program": "dft", "known_error": "In our tests without moments, this calculation in HSE06 missed 25 measured lines of B to Ti by 0.45 eV on average, mostly on the low side."}, "notes": ["The hole leaves the supercell charged. The DFT code adds 0.54 eV for its periodic images, with the electrons' permittivity of 3.4 to 3.6 that it gives in r²SCAN.", "Counted from the valence band's top, an energy tells as much of that top as of the atom's charge, and a spectrum that is counted from the Fermi level would lie higher.", "The sites of O are numbered as the structure lists them, and a value without a site is the mean over its atoms.", "The energies are the calculation's own, with no measured line to set their scale. In the supercell, the DFT code's search for a lower state of the electrons was off. Satellites, vibrations and surfaces are left out.", "The remaining notes are on the crystal's structure and ground state.", "The gap in r²SCAN+rVV10 is typically 20 to 30% too narrow, by our tests."], "values": {"binding_energy_from_the_valence_band_top_eV": 528.38, "binding_energy_from_the_valence_band_top_by_site_eV": {"O1": 528.81, "O2": 528.16}, "counted_from": "the valence band's top"}, "structure": {"cell": {"a": 7.061, "c": 9.54}, "sites": [["Ge", "6h", 0.0815, 0.29, 0.25], ["Sb", "4f", "1/3", "2/3", 0.5184], ["O", "6h", 0.2649, 0.1917, 0.25], ["O", "12i", 0.0976, 0.433, 0.0985]], "relaxed_in": "r²SCAN+rVV10", "starting_structure": "a measured one from the Crystallography Open Database"}, "ground_state": {"method": "r²SCAN+rVV10", "program": "dft", "energy_above_hull_meV_per_atom": 54, "magnetic_order": "none"}, "notes_on_the_results": {"notes": ["The same calculation in plain r²SCAN gives a mean of 529.58 eV. Part of that difference is the core's own, and alike in all of the element's crystals."]}, "run_times": {"this_property": ["HSE06 single point (28 atoms, 24 k-points): 46 s on 16 vCPUs (AMD EPYC).", "r²SCAN DFPT permittivity and Born charges with their ground state (28 atoms, 48 k-points, further k-points of its own for the field's response): 24 s on 16 vCPUs (AMD EPYC).", "pydefect, image-charge correction: 1 s on 4 vCPUs (AMD EPYC).", "HSE06 ΔSCF core-level binding energy from a ground state and a spin-polarised core-hole run, 2 runs (84 atoms, 2×2×2 k-mesh): 60 to 62 min each on 32 vCPUs (Intel Xeon).", "r²SCAN+rVV10 single point (28 atoms, 24 k-points): 15 s on 4 vCPUs (AMD EPYC).", "r²SCAN single point (28 atoms, 24 k-points): 13 s on 4 vCPUs (AMD EPYC).", "r²SCAN ΔSCF core-level binding energy from a ground state and a spin-polarised core-hole run, 2 runs (84 atoms, 2×2×2 k-mesh): 2.6 to 2.8 min each on 16 vCPUs (AMD EPYC).", "Together these used 67 vCPU-hours."]}}